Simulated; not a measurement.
{"formula": "Ba2Ir2In3", "space_group": "C2/m", "property": "Bader charges", "method": {"name": "r²SCAN, with Bader's analysis of the density", "program": "our DFT code", "known_error": "In our tests on over 100 crystals, our DFT code's and VASP's mean charges of an element differed by 0.01 e in the median, and by about 0.3 e at most, in perchlorates, where our DFT code's match a calculation with all the electrons."}, "notes": ["Sites are numbered by element in the order of the structure's list, and are given only where an element's atoms differ by 0.05 e or more.", "A Bader charge is not an oxidation state: in a salt it's usually smaller, and in an alloy it also counts how the atoms share the space.", "Our own script averages the atoms' charges, and gives any maximum of the density on a bond between two like atoms of a non-metal or metalloid to those atoms.", "Electrons between the atoms, as in an electride, count as an atom's unless the density has a maximum there.", "The values leave out spin–orbit coupling."], "values": {"mean_charges_e": {"Ba": 1.18, "Ir": -1.36, "In": 0.12}, "charges_of_unlike_sites_e": {"In1": 0.25, "In2": 0.06}, "mean_basin_volumes_Å3": {"Ba": 27.7, "Ir": 28.1, "In": 24.1}}, "structure": {"cell": {"a": 11.623, "b": 4.411, "c": 8.17, "beta": 118.61}, "sites": [["Ba", "4i", 0.3578, 0, 0.2308], ["Ir", "4i", 0.3807, 0, 0.7938], ["In", "2a", 0, 0, 0], ["In", "4i", 0.149, 0, 0.44]], "relaxed_in": "r²SCAN", "starting_structure": "a calculated one from the Alexandria database"}, "ground_state": {"method": "r²SCAN", "program": "our DFT code", "energy_above_hull_meV_per_atom": 63, "magnetic_order": "none"}, "run_times": {"this_property": ["Our DFT code, r²SCAN single point with Bader charges (7 atoms, 480 k-points): 6 s on 16 vCPUs (AMD EPYC)."]}}